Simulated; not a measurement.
{"formula": "LiCu3MnSe4", "space_group": "P-43m", "property": "magnetic ground state among collinear orders", "method": {"name": "r²SCAN", "program": "dft", "known_error": "On metals of V to Ni other than oxides and halides in our tests, it told rightly whether a magnet has a net moment or is an antiferromagnet in 82 of 96, made strong magnets' net moments 14% too large on average, and gave moments to 13 of 22 that have no magnetic order. Its competing phases and elements may have used any of our builds. Put on one zero, their energies agreed within 0.13 meV per atom in nine of ten, but about one magnetic run in fifty ended in another state."}, "notes": ["The moments are spins alone, and a site's is that within a sphere whose radius is about 0.4 of its atom's shortest bond.", "The polarisation is averaged over about 0.1 eV.", "In our tests r²SCAN made most magnetic metals' net moments too large, a few by over half. A weak moment can be several times too large, and even a large one may not be real."], "caution": "Some of these results are doubtful; see the notes after them.", "values": {"magnetic_order": "ferromagnetic", "kind_of_order_is_decided_in_this_method": true, "net_moment_μB_per_formula_unit": 3.0, "magnetisation_T": 0.19, "site_moments_μB": {"Cu": -0.16, "Mn": 3.64, "Se": -0.08}, "spin_polarisation_at_fermi_level_percent": 97, "whole_band_gap_of_the_insulating_spin_eV": 2.05, "list_of_orders": [{"order": "parallel spins", "energy_meV_per_magnetic_atom": 0}, {"order": "spins opposed in 1/6 of the Mn–Mn pairs at 5.68 Å", "energy_meV_per_magnetic_atom": 39}, {"order": "spins opposed in all of the Mn–Mn pairs at 5.68 Å", "energy_meV_per_magnetic_atom": 47}, {"order": "spins opposed in 1/3 of the Mn–Mn pairs at 5.68 Å", "energy_meV_per_magnetic_atom": 75}]}, "structure": {"cell": {"a": 5.675}, "sites": [["Li", "1a", 0, 0, 0], ["Cu", "3c", 0, 0.5, 0.5], ["Mn", "1b", 0.5, 0.5, 0.5], ["Se", "4e", 0.2547, 0.2547, 0.2547]], "relaxed_in": "r²SCAN", "starting_structure": "a calculated one from the Open Quantum Materials Database"}, "ground_state": {"method": "r²SCAN", "program": "dft", "energy_above_hull_meV_per_atom": 35}, "notes_on_the_results": {"notes": ["By their coarse meshes of k-points, the list's energies can be several meV off.", "This is the lowest state found from nine collinear starts. The list's distances and energies, per Mn, are from rougher runs with fewer k-points, on the structure relaxed from parallel spins. With the full k-points, and relaxed only where that promised a gain, the best other state of short period (spins opposed in all of the pairs at 5.68 Å) lies 46 meV per Mn higher. An order that turns over less often, as with two layers up and two down, or unevenly, as with one spin in four, lies closer to parallel spins, at +39 meV per Mn in the rougher runs, but isn't counted as the best other state. The list leaves out further states, from +108 up.", "The Mn ions lie on a symmetry axis and, by a rough count from the net moment, may have their d level partly filled. Uniform strains that split it led to no clearly lower state, but no run started from a Jahn–Teller distortion that alternates from ion to ion. So r²SCAN could have missed a gap that needs such a distortion, or an order of the orbitals or charges.", "It is a half-metal, with its gap in the minority spin."]}}